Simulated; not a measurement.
{"formula": "CaBi2MnO6", "space_group": "R3", "property": "dielectric response", "method": {"name": "r²SCAN+U (U = 1.7 eV on Mn) finite displacements for the vibrations and the Born charges, by forces and Berry phases, and HSE06 perturbation theory for the electronic permittivity, at 0 K, in its magnetic order and averaged over that order's domains", "program": "dft", "known_error": "In our tests of this method on magnetic insulators in which HSE06 gave a value, most of them with a U, the electronic permittivity was typically 5% from the measured one (12 crystals, whose mean errors reached 10%), and the static one typically 7% (15, many measured at room temperature, whose mean errors reached 21%)."}, "notes": ["Perturbation theory here doesn't take r²SCAN with spin, so the electronic permittivity is HSE06's, on the same structure.", "r²SCAN can greatly overstate the polar distortion of a salt of Pb or Bi, and the frequencies and the static permittivity may then be well off.", "The indices and the reflectance, at normal incidence, hold well below the gap and above the vibrations, and the polarisability is by Clausius and Mossotti's relation. A single permittivity is a mean over directions, and the single index and the reflectance follow from the mean electronic permittivity. The principal indices are listed lowest first, and the birefringence is their spread.", "Tensors have x along a and y in the plane of a and b, and a Born tensor is that of the atom at its site's listed position, with a row for each direction of the field. An element's sites are numbered in the structure's order.", "The listed frequencies are harmonic, at Γ and transverse, with each degenerate set given once. Stability away from Γ wasn't calculated.", "The static permittivity is for a cell that keeps its shape, so it leaves out any part from a piezoelectric strain.", "The values leave out spin–orbit coupling.", "The remaining notes are on the crystal's structure and ground state.", "In our tests on oxides, the gap in r²SCAN with a U missed measured ones by 0.5 eV on average, and was about as often too wide as too narrow.", "With spin–orbit coupling a gap in r²SCAN+U is usually too narrow, so it needn't be nearer the real one than the gap without.", "r²SCAN+U can choose the wrong magnetic order, or give one to a crystal that really has none."], "structure": {"cell": {"a": 5.716, "c": 14.227}, "sites": [["Ca", "3a", 0, 0, 0], ["Bi", "3a", 0, 0, 0.2208], ["Bi", "3a", 0, 0, 0.7238], ["Mn", "3a", 0, 0, 0.5131], ["O", "9b", 0.0482, 0.77, 0.5992], ["O", "9b", 0.0914, 0.3421, 0.1113]], "relaxed_in": "r²SCAN+U (U = 1.7 eV on Mn)", "starting_structure": "a calculated one from the Alexandria database"}, "values": {"static_permittivity": 37.7, "electronic_permittivity": 5.88, "ionic_permittivity": 31.8, "refractive_index": 2.42, "principal_refractive_indices": [2.377, 2.447, 2.447], "birefringence": 0.071, "reflectance_below_the_gap": 0.173, "electronic_polarisability_Å3_per_formula_unit": 19.8, "static_permittivity_tensor": [[43.9, 0, 0], [0, 43.9, 0], [0, 0, 25.4]], "electronic_permittivity_tensor": [[5.99, 0, 0], [0, 5.99, 0], [0, 0, 5.65]], "born_charges_e": [{"site": "Ca", "mean": 2.83, "tensor": [[2.89, 0.27, 0], [-0.27, 2.89, 0], [0, 0, 2.71]]}, {"site": "Bi1", "mean": 4.57, "tensor": [[5.19, -0.51, 0], [0.51, 5.19, 0], [0, 0, 3.32]]}, {"site": "Bi2", "mean": 4.61, "tensor": [[4.27, 0.25, 0], [-0.25, 4.27, 0], [0, 0, 5.29]]}, {"site": "Mn", "mean": 3.84, "tensor": [[3.91, 0.49, 0], [-0.49, 3.91, 0], [0, 0, 3.71]]}, {"site": "O1", "mean": -2.61, "tensor": [[-1.99, 0.24, -0.33], [0.64, -3.17, -0.26], [-0.48, -0.3, -2.67]]}, {"site": "O2", "mean": -2.67, "tensor": [[-2.39, -0.09, -0.91], [-0.16, -3.3, -0.25], [-0.93, -0.43, -2.34]]}], "infrared_active_frequencies_cm-1": [73, 107, 140, 154, 241, 246, 263, 273, 284, 319, 383, 401, 417, 452, 465, 526, 550, 660], "permittivity_that_each_adds": [11.1, 0.13, 9.1, 4.15, 0.22, 0.05, 1.21, 2.25, 0.07, 0.16, 0.1, 1.48, 0.3, 0.55, 0.48, 0.13, 0.4, 0.01], "other_optical_frequencies_cm-1": [], "highest_polar_longitudinal_frequency_cm-1": 666}, "ground_state": {"method": "r²SCAN+U", "program": "dft", "energy_above_hull_meV_per_atom": 68, "magnetic_order": "antiferromagnetic"}, "notes_on_the_results": {"notes": ["Of the 31.8 that the ions add to the mean permittivity, 11.1 comes from the vibration at 73 cm⁻¹ (kinetic energy 82% Bi and 11% O), 9.10 from that at 140 cm⁻¹ (44% Bi, 35% O and 14% Mn) and 4.15 from that at 154 cm⁻¹ (51% O, 24% Bi and 16% Mn). The polar vibrations' mean frequency, weighted by what each adds and taken over inverse squares, is 106 cm⁻¹.", "The lowest optical vibration's kinetic energy is 82% Bi and 11% O, and the highest one's 99% O.", "For comparison, the crystal was relaxed again and calculated wholly in PBEsol, with a U of 3.9 eV on Mn. Its volume there is 1.2% smaller. Its gap on the k-mesh is then 1.54 eV. That gives a mean electronic permittivity of 7.16 and a static one of 35.1, with the lowest vibration at 80 cm⁻¹. That relaxation, and any run in PBEsol with phonons or Berry phases, count in this record's times, but not in its values."]}, "run_times": {"this_property": ["r²SCAN+U finite-difference Γ-point phonons with their ground state (20 atoms, 60 k-points, spin-polarised): 35 min on 16 vCPUs (Intel Xeon).", "r²SCAN+U single point with Berry-phase polarisation, 61 runs (20 atoms, 100 k-points, spin-polarised): 21 to 80 s each on 16 vCPUs, summing to 46 min.", "HSE06 single point (20 atoms, 18 k-points, spin-polarised): 70 s on 16 vCPUs (Intel Xeon).", "HSE06 DFPT permittivity and Born charges with their ground state (20 atoms, 18 k-points, further k-points of its own for the field's response, spin-polarised): 10 min on 32 vCPUs (Intel Xeon).", "PBEsol+U single point (20 atoms, 36 k-points, spin-polarised): 32 s on 4 vCPUs (AMD EPYC).", "PBEsol+U single point (20 atoms, 150 k-points, spin-polarised): 29 s on 16 vCPUs (AMD EPYC).", "PBEsol+U relaxation (20 atoms, 36 k-points, spin-polarised, 6 steps): 21 s on 16 vCPUs (AMD EPYC).", "PBEsol+U single point with band energies, 3 runs (20 atoms, 150 k-points, spin-polarised): from 24 s (bands at 15 k-points) to 60 s (bands at 132 k-points) on 16 vCPUs (AMD EPYC), summing to 1.9 min.", "PBEsol+U DFPT Γ-point phonons, permittivity and Born charges with their ground state (20 atoms, 60 k-points, further k-points of its own for the field's response, spin-polarised): 5.0 min on 16 vCPUs (Intel Xeon).", "Together these used 30 vCPU-hours."]}}